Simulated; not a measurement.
{"material": "amorphous Si₃N₄", "defect": "La in place of Si", "method": "These results are calculated by density functional theory, in the hybrid HSE06 unless a key names another functional. The film is modelled by 6 periodic cells, with no surface, which were chosen from 32 for a low energy, a wide gap and few dangling bonds. First learned NEP potentials quenched them from the melt at about 20 K/ps and a chosen density, with springs against gas molecules, and the learned PET-MAD-S 1.6 annealed those. r²SCAN then aged each by keeping whichever of over 100 local disturbances lowered it, and r²SCAN+rVV10 relaxed it to zero stress. Plain r²SCAN then relaxed its atoms once more. Each site is a random Si atom of a cell. The film only relaxes about the defect, and isn't melted or annealed with it, so an impurity that was there during growth may be bonded otherwise. Our plane-wave PAW DFT code relaxed each charge at fixed volume and spin, first in r²SCAN (500 eV) from distorted starts and from the neighbouring charges' structures, and then in HSE06 (450 eV) from the best of those, at Γ. Spin–orbit coupling and zero-point motion are left out. Charged cells have Kumagai and Oba's correction, and vertical levels that of Gake et al., both in our own code, with the film's dielectric constants from perturbation theory in r²SCAN, at Γ in one to three of its cells.", "known_error": "In our tests, mostly on vacancies, H and main-group guests in oxides and nitrides, a site's thermodynamic level in HSE06 moved by 0.05 eV in VASP at the same structures (root mean square), by 0.2 in a cell four times as large, and by 0.2 with 60% more starts, which moved a mean of six sites by 0.1. Most hardly moved, and a few by 1 eV or more. Those starts moved HSE06's vertical levels by 0.4 eV, and formation energies in both HSE06 and r²SCAN by 0.2, apart from two sites in Si₃N₄. Where we compared them, HSE06's gaps of such cells lay from about 1.5 eV under measured ones (SiO₂ and AlN) to about 1 over (Nb₂O₅), so whether a level near an edge is in a real film's gap isn't settled.", "check_against_measurements": "We found no measured level of an identified defect in an amorphous nitride. In HSE06, eleven vertical levels in amorphous oxides were 0.9 eV from measured absorption, photoemission and detrapping energies (root mean square), which misses our bar of 0.6, though an absorption also has the attraction that these leave out. The error in a change was 1.2 eV, against 2.1 for predicting none. HSE06's thermodynamic levels in two silicate glasses failed against redox potentials in melts: under 80% of pairs were in order, and changes were worse than predicting none. A melt compensates each charge and these cells don't, and the errors follow the defect's charge, by about 1 eV for each unit.", "definitions": "A level is the Fermi level at which two relaxed charges are equal in energy, whatever barrier lies between them. A vertical level keeps the atoms of its first charge, and has no attraction between electron and hole. Each method's edges are its own highest filled and lowest empty levels of the same cell with nothing added. They can be tail states, and they and the film's own traps can lie on the miscoordinated atoms that a fast quench leaves. U is the level at which a charge gains an electron less that at which it loses one. It is given only at sites where every carrier is on or beside the defect, and the spin on the La changes in both steps with no bond between anions made or broken, so its mean needn't be the difference of the mean levels. A carrier counts as spread if under about half of it lies in a sphere of 15 atoms' volume. So small a cell can't hold a shallow, hydrogen-like state. A state with no unpaired electron is spin-restricted. Each method has its own state of each charge, which is the lowest that it found, except that one with a spread carrier has to be 0.7 eV lower to count, and one with a carrier trapped elsewhere 0.5 eV. Charges that weren't tried can be lower, as the film itself can trap further carriers. A bond is any contact within 0.45 Å of the covalent radii's sum that no third atom bridges at over 80°. Formation energies have the Fermi level at the method's own valence edge, and exchange atoms with double hcp La and Si. They leave out what the glass itself gained, where undoing the defect shows a gain. If the La held all the change, its formal valence would be the charge plus 4. An atom's spin or share is that in its Voronoi cell.", "charges_tried": ["0", "−1"], "site": "3 of 6", "place_angstrom": [6.99, 4.6, 3.44], "bonds_of_the_Si_that_was_there_in_r2scan": "N at 1.66, N at 1.66, N at 1.68, N at 1.72 Å", "the_host_cells_atoms_by_number_of_bonds_in_r2scan": {"N": {"2": 2, "3": 58, "4": 4}, "Si": {"4": 46, "5": 2}}, "structure_before_relaxing_made_from_the_r2scan_host": {"lattice_angstrom": [[10.363, -0.041, -0.136], [-0.044, 10.863, -0.003], [-0.137, -0.004, 10.615]], "positions_angstrom": {"N1": [3.04, 2.51, 8.43], "N2": [-0.09, 9.05, 1.24], "N3": [1.96, 9.87, 6.26], "N4": [-0.07, 11.38, 4.75], "N5": [0.28, 3.41, 8.57], "N6": [6.81, 1.57, 6.49], "N7": [0.49, 6.35, 8.91], "N8": [5.92, 7.85, 3.99], "N9": [4.31, 0.57, 6.84], "N10": [3.05, 3.86, 4.14], "N11": [4.93, 1.54, 4.39], "N12": [10.06, 4.34, 0.41], "N13": [9.51, 6.53, 1.94], "N14": [2.11, 1.58, 4.83], "N15": [7.26, 5.48, 0.38], "N16": [8.99, 7.84, 4.51], "N17": [4.69, 0.67, 9.92], "N18": [4.78, 9.0, 10.05], "N19": [0.64, 0.8, 7.42], "N20": [9.69, 5.72, 6.24], "N21": [2.15, 7.24, 5.91], "N22": [6.83, 2.34, 9.8], "N23": [4.6, 6.34, 0.4], "N24": [0.63, 3.12, 2.92], "N25": [9.13, 1.8, 0.97], "N26": [2.05, 4.66, 6.71], "N27": [8.69, 7.51, 9.84], "N28": [7.23, 5.23, 6.66], "N29": [8.1, 3.93, 2.38], "N30": [4.66, 8.51, 6.81], "N31": [4.69, 3.41, 6.43], "N32": [3.4, 6.92, 8.5], "N33": [0.88, 5.75, 4.14], "N34": [4.54, 5.79, 5.53], "N35": [4.69, 3.61, 0.44], "N36": [1.81, 2.39, 0.62], "N37": [10.05, 8.76, 7.19], "N38": [7.55, 8.2, 1.79], "N39": [2.55, 10.18, 0.77], "N40": [6.65, 3.65, 4.76], "N41": [8.69, -0.62, 2.88], "N42": [6.31, 1.79, 1.8], "N43": [3.6, 1.41, 2.37], "N44": [8.1, 1.71, 3.92], "N45": [7.56, 7.81, 6.54], "N46": [8.73, 0.95, 8.56], "N47": [0.87, 8.62, 3.64], "N48": [9.04, 2.95, 6.47], "N49": [3.75, 7.38, 2.89], "N50": [0.96, 0.48, 2.42], "N51": [7.62, 5.99, 4.08], "N52": [3.59, 9.48, 4.52], "N53": [2.67, 10.45, 8.66], "N54": [5.63, 10.14, 2.57], "N55": [8.56, 5.0, 8.76], "N56": [6.17, 7.05, 8.76], "N57": [2.23, 7.42, 0.35], "N58": [7.39, 10.55, 0.2], "N59": [5.56, 5.2, 2.7], "N60": [2.22, 4.71, 9.71], "N61": [8.18, 10.38, 5.86], "N62": [0.71, 9.08, 9.41], "N63": [2.53, 4.99, 1.76], "N64": [6.62, 9.94, 8.14], "Si65": [9.86, 1.98, 7.73], "Si66": [3.51, 10.14, 10.1], "Si67": [7.54, 6.21, 9.46], "Si68": [3.42, 2.16, 3.93], "Si69": [7.61, 0.29, 7.33], "Si70": [-0.07, 7.1, 3.56], "Si71": [3.61, 1.02, 8.36], "Si72": [1.25, 0.56, 5.87], "Si73": [4.93, 6.43, 3.76], "Si74": [6.28, 8.32, 7.52], "Si75": [5.98, 10.22, 9.72], "Si76": [1.0, 5.84, 5.91], "Si77": [5.22, 0.94, 2.8], "Si78": [3.81, 9.92, 6.21], "Si79": [7.52, 7.58, 3.44], "Si80": [2.05, 8.69, 4.9], "Si81": [8.7, 0.21, 4.36], "Si82": [7.75, 2.52, 5.39], "Si83": [1.98, 3.71, 8.28], "Si84": [2.07, 6.41, 9.5], "Si85": [8.74, 4.54, 7.14], "Si86": [10.15, 4.77, 9.37], "Si87": [2.92, 3.82, 0.46], "Si88": [9.01, 7.86, 0.9], "Si89": [2.27, 0.89, 1.43], "Si90": [0.0, 9.91, 2.71], "Si91": [5.61, 5.08, 0.93], "Si92": [0.8, 1.6, 3.7], "Si93": [5.21, 1.77, 6.05], "Si94": [1.71, 4.5, 3.22], "Si95": [7.26, 9.9, 1.81], "Si96": [1.07, 9.98, 7.97], "Si97": [3.63, 7.11, 6.8], "Si98": [0.2, 2.86, 1.2], "Si99": [5.88, 4.57, 6.0], "Si100": [3.42, 4.32, 5.73], "Si101": [7.94, 2.22, 2.23], "Si102": [5.66, 2.2, 0.15], "Si103": [3.22, 6.58, 1.46], "Si104": [8.75, 5.05, 1.27], "Si105": [8.83, 8.81, 6.04], "Si106": [4.71, 7.31, 9.63], "Si107": [1.38, 8.93, 0.37], "Si108": [10.0, 7.84, 8.69], "Si109": [8.15, 6.4, 5.68], "Si110": [8.03, 1.26, 10.16], "Si111": [4.7, 8.87, 3.36], "La112": [6.99, 4.6, 3.44]}}, "gap_in_hse06_ev": 4.19, "gap_in_r2scan_ev": 3.3, "levels": [{"charges": "0/−1", "above_valence_edge_in_hse06_ev": 0.76, "below_conduction_edge_in_hse06_ev": 3.42, "above_valence_edge_in_r2scan_ev": 0.3, "notes_on_hse06": ["Here a carrier lies mainly on the film's atoms beyond the defect's first neighbours at charge 0, in a trap that the film has anyway or that the defect made."]}], "states_in_hse06": [{"charge": "0", "unpaired_electrons": 1, "carriers": "some trapped elsewhere in the film", "lowest_of_the_charges_tried_at_fermi_levels": "below 0.76 eV", "formation_energy_in_r2scan_ev": 5.15, "bonds_of_the_added_La": "N at 2.22, N at 2.33, N at 2.36, N at 2.48, N at 2.62, N at 2.72, N at 2.87, N at 2.94, N at 3.09 Å", "atoms_with_most_spin": [{"atom": "N28", "spin": 0.48, "from_the_added_atom_angstrom": 4.1, "bonds": "Si at 1.67, Si at 1.76, Si at 1.80 Å"}, {"atom": "N40", "spin": 0.38, "from_the_added_atom_angstrom": 2.2, "bonds": "Si at 1.65, Si at 1.67, La at 2.22 Å"}], "unpaired_electrons_tried_in_either_method": [1], "starts": {"HSE06": 3, "r²SCAN": 12}, "largest_force_ev_per_angstrom": 0.019, "relaxed_positions_of_atoms_that_moved_over_0.15_angstrom": {"N8": [5.95, 8.13, 3.99], "N16": [8.95, 7.68, 4.46], "N21": [2.22, 7.21, 5.71], "N23": [4.52, 6.44, 0.2], "N40": [6.88, 3.77, 5.16], "N49": [3.49, 7.68, 3.03], "N51": [7.11, 6.03, 4.07], "N52": [3.56, 9.63, 4.5], "N53": [2.66, 10.57, 8.75], "N59": [5.01, 5.8, 2.44], "Si73": [5.38, 6.51, 3.98], "Si80": [2.36, 8.33, 4.29], "Si82": [7.84, 2.47, 5.5], "Si91": [5.59, 5.3, 0.79], "Si99": [5.85, 4.56, 6.2], "Si103": [3.42, 6.56, 1.62], "Si106": [4.66, 7.42, 9.49], "Si109": [8.08, 6.36, 5.54], "La112": [5.87, 3.77, 3.18]}}, {"charge": "−1", "unpaired_electrons": 0, "lowest_of_the_charges_tried_at_fermi_levels": "above 0.76 eV", "formation_energy_in_r2scan_ev": 5.45, "correction_included_in_hse06_ev": -0.2, "bonds_of_the_added_La": "N at 2.14, N at 2.34, N at 2.38, N at 2.47, N at 2.63, N at 2.77, N at 2.85, N at 2.92 Å", "other_minima": [{"uncorrected_energy_over_this_in_hse06_ev": 0.22, "unpaired_electrons": 0}], "unpaired_electrons_tried_in_either_method": [0], "starts": {"HSE06": 2, "r²SCAN": 8}, "largest_force_ev_per_angstrom": 0.016, "relaxed_positions_of_atoms_that_moved_over_0.15_angstrom": {"N8": [5.93, 8.1, 3.98], "N16": [8.94, 7.68, 4.46], "N21": [2.21, 7.2, 5.71], "N23": [4.52, 6.44, 0.21], "N28": [7.24, 5.31, 6.8], "N40": [6.74, 3.62, 5.1], "N49": [3.45, 7.7, 3.01], "N51": [7.1, 6.02, 4.1], "N53": [2.65, 10.58, 8.75], "N59": [5.0, 5.8, 2.45], "Si73": [5.39, 6.48, 4.0], "Si80": [2.35, 8.32, 4.29], "Si91": [5.58, 5.31, 0.8], "Si99": [5.92, 4.55, 6.19], "Si103": [3.41, 6.56, 1.62], "Si106": [4.66, 7.42, 9.5], "Si109": [8.02, 6.36, 5.6], "La112": [5.84, 3.73, 3.17]}}]}